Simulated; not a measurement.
{"formula": "Sn4S5", "space_group": "I4/m", "property": "plasma frequency and Fermi velocity", "method": {"name": "r²SCAN+rVV10", "program": "The DFT code and BoltzTraP2 26.3.1", "known_error": "In our tests on 28 metals, its plasma frequencies missed the measured ones by 13% in the median and were mostly too high, most of all in the magnets Fe and FeSn, at 1.7 and 2.6 times the measured."}, "notes": ["BoltzTraP2 interpolated the bands from 168 irreducible k-points. The sums over the Fermi surface are at 300 K, without spin–orbit coupling. The plasma frequency is Drude's, unscreened. All electrons are taken to have one mean free path λ, which isn't calculated. Correlations that make electrons heavier are left out."], "values": {"plasma_frequency_eV": 3.45, "rms_fermi_velocity_1e5_m_per_s": 5.43, "resistivity_times_mean_free_path_1e-16_ohm_m2": 23.5, "lowest_plasma_frequency_eV": 3.16, "highest_plasma_frequency_eV": 3.97, "resistivity_times_mean_free_path_along_best_axis_1e-16_ohm_m2": 18.4, "resistivity_times_mean_free_path_along_worst_axis_1e-16_ohm_m2": 27.4}, "structure": {"cell": {"a": 8.82, "c": 5.563}, "sites": [["Sn", "8h", 0.0942, 0.2928, 0], ["S", "2a", 0, 0, 0], ["S", "8h", 0.191, 0.5992, 0]], "relaxed_in": "r²SCAN+rVV10", "starting_structure": "a calculated one from the Alexandria database"}, "ground_state": {"method": "r²SCAN+rVV10", "program": "dft", "energy_above_hull_meV_per_atom": 105, "magnetic_order": "none"}, "notes_on_the_results": {"notes": ["The plasma frequency is 3.16 eV in the ab plane and 3.97 along c, with a root mean square of 3.45. On their own k-mesh, these sums have 0.37 states per eV and atom at the Fermi level.", "The resistivity times λ is 27.4 × 10⁻¹⁶ Ω m² in the ab plane and 18.4 along c, with a harmonic mean of 23.5."]}, "run_times": {"this_property": ["r²SCAN+rVV10 single point with band energies, 3 runs (9 atoms, 256 k-points): from 8 s (bands at 168 k-points) to 15 s (bands at 320 k-points) on 16 vCPUs (AMD EPYC), summing to 33 s.", "BoltzTraP2, band interpolation and Boltzmann transport, 2 runs (9 atoms, 4 bands): 3 s (56 irreducible k-points) and 3 s (168 irreducible k-points) on 4 vCPUs (Intel Xeon).", "Together these used 9.2 vCPU-minutes."]}}